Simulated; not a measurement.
{"step": "chain-C6* → 2 CCC*", "abbreviations": {"chain-C6": "a chain of bare carbon atoms, C6"}, "face": "tetragonal WSi₂(112)", "about": "Part of a survey of atoms and small clusters of C, B, Si and P, some with N or O, which a precursor or co-reactant might leave in the thermal atomic layer deposition of WSi2 on itself. The slab was cut from the crystal at rev-vdW-DF2's lattice (a = 3.226, c = 7.858 Å), and is 8.4 Å thick, with its lowest 57% of atoms held and Si outermost. In rev-vdW-DF2 it had the lowest surface energy of 19 endings of 9 low-index faces that aren't polar, each in its smallest cell, at chemical potentials midway between those of the film's equilibria with its two neighbouring solids. In rev-vdW-DF2's tests of this slab with Cl, CO and an adatom, a finer k-mesh than the energies' moved an energy of adsorption by up to 0.005 eV (0.3%), a wider cell (where the site was the same) by 0.04 eV (2.4%), and more held layers by 0.09 eV (5.5%), where the percentages are of those energies' mean size. Its outer atoms shift off their symmetric places, in patterns that lie within 0.02 eV a cell of one another. The film is taken to be this form of the crystal, though it may grow in another, or be amorphous.", "method": "Plane-wave PAW DFT in our DFT code. rev-vdW-DF2 made the structures and vibrations, from starts that learned potentials proposed, and r²SCAN+rVV10, optB88-vdW and RPBE are single points on those structures. optB88-vdW is close kin to rev-vdW-DF2, so their agreement shows little, and RPBE has no dispersion, so it binds large fragments too weakly. A star marks what is adsorbed. Each fragment is alone in its cell on a clean face, where a film that grows is crowded and rough. Energies are electronic, with no zero-point energy unless they say so. The slab is W24Si60, with its lowest 48 atoms held, in a cell of 1.24 nm² by 22.5 Å, with a dipole correction. Its k-mesh is 2×2 shifted for structures and 3×3 for energies, which are extrapolated from a Gaussian smearing of 0.2 eV. Each energy had a search for lower electronic states. rev-vdW-DF2's also tested for a magnet, and the other methods have spin only where it found one. Wavenumbers are with the slab held still, so by the reduced mass the stretch of a bond to one of its atoms is too low, by up to about half where that atom is much the lighter. Reactants and products are each at their lowest found, and apart, from runs that aren't among those timed here. Atoms count as bonded within 1.22 times the sum of their covalent radii plus 0.1 Å, and hollows of different stacking aren't told apart.", "search": "The learned potential PET-MAD began 18 scans and 40 guesses with the bonds half made, and refined the lowest, which it also tried at 24 other places. Another learned potential climbed from 32 copies of the lowest tops. DFT tried 2 of the lowest paths, and a lower one may exist. Moves between sites and conformers are taken to be faster than the step. One calculator jumped between all these structures, which is the likely cause of any warning on its trajectory's energy.", "known_errors": ["Against 15 barriers of small molecules on Ru, Rh, Ir and NiAl, derived from measurements (three are those of functionals that match molecular beams, one of them RPBE), the mean absolute error was 0.41 eV (46% of the mean size) in rev-vdW-DF2, 0.50 (55%) in r²SCAN+rVV10, 0.35 (39%) in optB88-vdW and 0.16 (18%) in RPBE. On average rev-vdW-DF2 put the 7 from the gas 0.56 eV (77%) too low, the 5 splittings on the surface 0.29 eV (31%) too low and the 3 recombinations 0.28 eV (22%) too high. In rev-vdW-DF2, 29 differences between them of over 0.2 eV (0.87 on average) were 58% off, and 86% had the right sign. So rev-vdW-DF2 missed our pass mark (0.2 eV and 25%, with differences under 50% off and 85% right in sign). RPBE met it. Trends between faces are barely tested. No measured case had a halogen, a precursor or a large ligand, or was on Mo or a silicide.", "No measured case had B, Si, P, a bare cluster or a C–C scission, and the error in an energy of formation grows with each atom.", "A random 162 steps were searched again on PET-MAD alone, about three times as hard and from another seed. In rev-vdW-DF2 its top was over 0.1 eV lower (about 14% of a typical barrier) in 24, and that much higher in 11. Only 10 of the lower ones were converged saddles that lead to the products, and those were at most 0.5 eV lower.", "As a test of the program alone, VASP made r²SCAN+rVV10 single points on the same structures for 1099 steps of smaller fragments without spin. Its barriers differed from our DFT code's by a mean 0.004 eV (0.6% of their mean size), and by at most 0.03."], "outcome": "The top is a saddle that was converged on DFT's forces, with a negative curvature along its mode. DFT relaxations from its two sides gave the structures before and after it. Those could stop at 0.05 eV/Å, so either may be a shelf and no true minimum.", "top_above_the_reactants_eV": {"rev-vdW-DF2": 2.54, "r²SCAN+rVV10": 2.71, "optB88-vdW": 2.49, "RPBE": 2.52, "range": "0.22 eV, 9% of their mean size (0.22 eV without RPBE)"}, "reaction_energy_eV": {"rev-vdW-DF2": 0.65, "r²SCAN+rVV10": 0.34, "optB88-vdW": 0.52, "RPBE": 0.34, "range": "0.31 eV, 67% of their mean size (0.31 eV without RPBE)", "signs": "agree"}, "rates": {"about": "By transition-state theory, at kT/h over the highest in free energy of the top and the two sides, with no tunnelling, diffusion or count of equivalent paths. Where two fragments meet, a constant is per site, and is to be multiplied by both coverages. The adsorbate's atoms vibrate harmonically on a rigid slab, with imaginary modes and those under 50 cm⁻¹ raised to that, which understates the entropy of what is loosely bound.", "°C": [200, 300, 400], "forward": {"rev-vdW-DF2_zero_point_change_to_the_top_eV": -0.1, "rev-vdW-DF2_prefactor_over_the_top_at_300_°C_per_s": "2.7e+13", "log10_rate_constant_per_s": {"rev-vdW-DF2": [-12.7, -8.0, -4.7], "r²SCAN+rVV10": [-14.5, -9.5, -6.0], "optB88-vdW": [-12.2, -7.6, -4.4], "RPBE": [-12.4, -7.8, -4.6], "range": [2.3, 1.9, 1.6], "range_without_RPBE": [2.3, 1.9, 1.6]}}, "backward": {"rev-vdW-DF2_zero_point_change_to_the_top_eV": -0.06, "rev-vdW-DF2_prefactor_over_the_top_at_300_°C_per_s": "2.5e+12", "log10_rate_constant_per_s": {"rev-vdW-DF2": [-7.1, -3.7, -1.3], "r²SCAN+rVV10": [-12.3, -8.0, -4.9], "optB88-vdW": [-8.0, -4.4, -1.9], "RPBE": [-10.2, -6.2, -3.5], "range": [5.2, 4.3, 3.6], "range_without_RPBE": [5.2, 4.3, 3.6]}}}, "in_rev-vdW-DF2": {"apart": {"chain-C6*": "C to 2 Si and 1 W; C to 1 Si and 1 W (×3); C to 1 Si; C to 2 Si", "CCC*": "C to 2 Si and 1 W; C to 1 W; C to 1 Si and 1 W"}, "along_the_path": {"before": {"eV_against_the_top_on_the_structures_mesh": -2.52, "parting_C3–C4_Å": 1.48, "bonded": "C to 2 Si and 1 W; C to 1 Si and 1 W (×3); C to 1 Si; C to 2 Si"}, "top": {"eV_against_the_top_on_the_structures_mesh": 0.0, "parting_C3–C4_Å": 2.62, "bonded": "C to 2 Si and 1 W (×2); C to 1 Si and 1 W (×2); C to 1 Si; C to 2 Si"}, "after": {"eV_against_the_top_on_the_structures_mesh": -0.14, "parting_C3–C4_Å": 3.17, "bonded": "C to 2 Si and 1 W (×3); C to 1 Si and 1 W; C to 1 Si; C to 2 Si"}}, "at_the_top": {"bonds_to_the_slab_Å": {"C1–Si(s)": [1.84, 2.02], "C1–W(s)": [2.29], "C2–Si(s)": [1.91], "C2–W(s)": [2.3], "C3–Si(s)": [1.84, 2.2], "C3–W(s)": [2.33], "C4–Si(s)": [1.84], "C4–W(s)": [2.22], "C5–Si(s)": [1.91], "C6–Si(s)": [1.83, 1.88]}, "own_bonds_Å": {"C1–C2": 1.42, "C2–C3": 1.37, "C4–C5": 1.38, "C5–C6": 1.41}, "bader_charge_e": -6.21, "bader_charges_e": {"C1": -1.43, "C2": -0.66, "C3": -0.99, "C4": -1.02, "C5": -0.65, "C6": -1.46}, "work_function_eV": {"clean": 4.63, "with_it": 4.64}, "d_band_centre_of_the_bonded_atoms_when_clean_eV": -0.31, "largest_move_of_a_slab_atom_Å": 0.63, "wavenumbers_cm-1": "275i 227 350 370 410 422 450 498 523 546 567 591 649 743 1053 1093 1348 1451", "structure_Å": "C1 0.00 0.00 0.09; C2 0.85 1.06 0.52; C3 2.18 1.27 0.71; C4 2.71 -1.30 0.55; C5 1.89 -2.34 0.93; C6 2.04 -3.74 0.94; Si(s) -0.59 0.72 -1.70; W(s) 1.92 -0.12 -1.15; Si(s) 0.18 -1.83 0.25; Si(s) 0.96 2.76 -0.35; Si(s) 3.94 1.40 0.18; Si(s) 4.35 -0.97 -0.21; Si(s) 0.78 -4.54 -0.12; Si(s) 3.47 -4.60 0.09"}}, "doubts": ["Some of these results are doubtful; see the notes after them."], "notes_on_the_results": {"doubts": ["CCC* moves distant atoms of the slab by up to 0.5 Å, so its energy may include a change of the face itself."]}, "run_times": ["a search for a fragment's poses with the learned potential PET-MAD (90 atoms): 471 s on 16 vCPUs (AMD EPYC).", "a search for a step's saddles with the learned potential PET-MAD (90 atoms): 1,364 s on 16 vCPUs (Intel Xeon).", "rev-vdW-DF2 search for a saddle and its ends in our DFT code, with the learned potential PET-MAD choosing the steps (90 atoms): 421 s on 16 vCPUs (AMD EPYC).", "rev-vdW-DF2 relaxation of a slab in our DFT code (84 atoms): 26 s on 16 vCPUs (AMD EPYC).", "rev-vdW-DF2 single point on a slab in our DFT code, with a search for lower electronic states, 3 runs (84 to 90 atoms): 18 to 300 s each on 16 vCPUs (AMD EPYC, Intel Xeon).", "r²SCAN+rVV10 single point on a slab in our DFT code, with a search for lower electronic states, 2 runs (84 to 90 atoms): 68 to 85 s each on 16 vCPUs (AMD EPYC).", "optB88-vdW single point on a slab in our DFT code, with a search for lower electronic states, 2 runs (84 to 90 atoms): 23 to 156 s each on 16 vCPUs (AMD EPYC, Intel Xeon).", "RPBE single point on a slab in our DFT code, with a search for lower electronic states, 2 runs (84 to 90 atoms): 18 to 30 s each on 16 vCPUs (AMD EPYC).", "searches for saddles and their ends with a learned potential, and not DFT (90 atoms): 33 s on one shared H100.", "rev-vdW-DF2 force constants of an adsorbate by finite differences in our DFT code (90 atoms): 384 s on 16 vCPUs (AMD EPYC)."]}